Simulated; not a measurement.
{"formula": "PbSnTe2", "space_group": "P4/mmm", "property": "point defect", "of": {"defect": "Te vacancy", "site": ["Te", "1c", 0.5, 0.5, 0]}, "method": {"name": "HSE06 supercell at one k-point, with the atoms held where r²SCAN+rVV10 left them after a search in PBEsol, and corrected for its size", "program": "VASP 6.6.1, with our DFT code for the band gap and the permittivities, and pydefect 0.10.1 for the correction", "known_error": "Seven anion vacancies' levels were 0.5 eV from measured ones on average."}, "notes": ["The remaining notes are on the crystal's structure and ground state.", "Without spin–orbit coupling, the gap in r²SCAN+rVV10 of a compound of Pb, Bi or Po can be far wider than the real one, as it is in PbTe and Bi₂Te₃.", "With spin–orbit coupling a gap in r²SCAN+rVV10 is usually too narrow, so it needn't be nearer the real one than the gap without."], "caution": "Some of these results are doubtful; see the notes after them.", "values": {"host_band_gap_eV": 0.28, "stable_charges": null, "transition_levels": [{"charges": "0/-1", "above_valence_band_eV": null, "below_conduction_band_eV": null}, {"charges": "-1/-2", "above_valence_band_eV": null, "below_conduction_band_eV": null}]}, "structure": {"cell": {"a": 4.537, "c": 6.414}, "sites": [["Pb", "1a", 0, 0, 0], ["Sn", "1d", 0.5, 0.5, 0.5], ["Te", "1b", 0, 0, 0.5], ["Te", "1c", 0.5, 0.5, 0]], "relaxed_in": "r²SCAN+rVV10", "starting_structure": "an ordered model of a disordered alloy, made by putting other elements into a structure from the Materials Project or the Crystallography Open Database and relaxing it with the learned potential PET-OMat"}, "ground_state": {"method": "r²SCAN+rVV10", "program": "our DFT code", "energy_above_hull_meV_per_atom": 8, "magnetic_order": "none"}, "notes_on_the_results": {"notes": ["Charges from +2 to −4 were calculated, in a supercell of 48 atoms whose images lie 12.0 Å apart. There, at one mean-value k-point, away from Γ, VASP relaxed 26 defect structures with PBEsol, and then, with r²SCAN+rVV10, the best at each charge that the defect held. A relaxation stops, often at its first step in the second functional, once it is predicted to gain under 4 meV more in the first or 8 meV in the second, and that gain is counted. One that runs out of steps may have up to 50 meV left. The size correction (after Kumagai and Oba) uses a static permittivity taken as over 200. In our DFT code's perturbation theory with r²SCAN a polar vibration is imaginary, at 43i cm⁻¹, perhaps only for want of k-points, and that vibration is taken as real and very soft. That functional gives this crystal a direct gap of only 0.16 eV, so the permittivity is a rough one, from a coarse k-mesh that avoids the points of high symmetry. Of two sites it is on the one that is lowest at a charge of +2, by 0.01 eV in PBEsol. Its other charges were started only there, and on another site its levels may differ.", "VASP then ran HSE06 on three of the defect's structures and on the perfect cell, with the atoms held. Those are the states that were stable in r²SCAN or might become so, and the hybrid hasn't tested any other charge. The valence-band top is the perfect cell's highest level, moved by r²SCAN's step from its k-point to the true top, and the gap of 0.3 eV is HSE06's by our DFT code. Spin–orbit coupling is left out, and may narrow that gap by up to about 1 eV.", "The study in r²SCAN has these doubts. A charge more negative than −2 would be unusual for this defect, and isn't counted. Whether a charge more positive than −3 is stable isn't known, since that turns on an energy that this method can't give. Whether a charge more negative than −3 is stable isn't known, since that turns on an energy that this method can't give. The hybrid ran only on its structures, so a level beside a charge of −4 isn't settled here either.", "As the Fermi level rises through the gap, the defect's charge seems to go from 0 to −1, then −2, then −3, then −4. (0/−1) isn't settled: at a charge of 0, a further hole may well be held like the one before it, but this method can't show by how much. (−1/−2) isn't settled: at a charge of −1, a further hole may well be held like the one before it, but this method can't show by how much. (−2/−3) isn't settled: at a charge of −2, a further hole may well be held like the one before it, but this method can't show by how much. (−3/−4) isn't settled: at a charge of −3, its hole might trap itself in so polar a crystal, and no distortion that would trap it was calculated. It isn't known whether the defect can turn positive.", "Counting from the valence-band top, the study from r²SCAN+rVV10's energies, in the same gap, has (0/−1) not settled; (−1/−2) not settled; (−2/−3) not settled; (−3/−4) not settled. Not all of that study's levels are settled.", "At a charge of −4, one Sn atom nearby moves 3.0 Å, into the empty site, and then has 1 Sn at 2.94 Å and 4 Pb at 2.96 to 3.02 Å.", "At a charge of −4 the defect has more electrons than its kind usually holds. The extra electrons may be trapped on the host's atoms beside it, and no run shows whether they would be lower if trapped far away. Not every starting structure settled in the search for a distortion that traps a hole at a charge of −2, so a lower state at a charge of −1 may have been missed.", "These further numbers aren't settled. By HSE06's own states, at −2, −3 and −4, (−3/−4) lies 0.09 eV inside the valence band, and (−2/−3) lies 0.07 eV inside the valence band.", "At a charge of −4 it has in effect become Sn on Te's site beside a vacancy of Sn. No barrier to that change was calculated, so a plain vacancy may persist, with other levels. Only the nearest neighbours are listed, so longer bonds may be left out.", "Another form of this crystal is 3 meV per atom lower, so this one may be unstable to a distortion that this supercell can't hold."]}, "run_times": {"this_property": ["Our DFT code, r²SCAN single point, 2 runs (4 atoms): 3 s (256 k-points) and 4 s (64 k-points) on 4 vCPUs.", "Our DFT code, r²SCAN single point with band energies, 4 runs (4 atoms, 245 k-points): from 4 s (bands at 4 k-points) to 7 s (bands at 100 k-points) on 4 vCPUs, summing to 22 s.", "Our DFT code, HSE06 single point with band energies, 4 runs (4 atoms, 108 k-points): from 21 s (bands at 1 k-point) to 33 s (bands at 4 k-points) on 16 vCPUs (AMD EPYC), summing to 1.8 min.", "Our DFT code, r²SCAN DFPT permittivity and Born charges with their ground state (4 atoms, 64 k-points): 60 s on 4 vCPUs (AMD EPYC 9R45).", "Our DFT code, r²SCAN DFPT Γ-point phonons with their ground state (4 atoms, 64 k-points): 3.6 min on 4 vCPUs (Intel Xeon 6975P-C).", "pydefect, finite-size charge corrections, 30 runs: 2 to 3 s each on 4 vCPUs (AMD EPYC), summing to 66 s.", "Its runs, timed or not, include those on the perfect crystal, and the semilocal search for the defect's structures."]}}